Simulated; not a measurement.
{"formula": "PbBi2Nb2O9", "space_group": "Cmc2_1", "property": "dielectric response", "method": {"name": "r²SCAN perturbation theory, at 0 K", "program": "dft", "known_error": "In our tests of r²SCAN on salts of Pb or Bi, without spin–orbit coupling, the static permittivity was typically 17% from the measured one and up to 68% (12 crystals), and no electronic permittivity under 10 was compared with a measurement."}, "notes": ["r²SCAN can greatly overstate the polar distortion of a salt of Pb or Bi, and the frequencies and the static permittivity may then be well off.", "The indices and the reflectance, at normal incidence, hold well below the gap and above the vibrations, and the polarisability is by Clausius and Mossotti's relation. A single permittivity is a mean over directions, and the single index and the reflectance follow from the mean electronic permittivity. The principal indices are listed lowest first, and the birefringence is their spread.", "Tensors have x along a and y in the plane of a and b, and a Born tensor is that of the atom at its site's listed position, with a row for each direction of the field. An element's sites are numbered in the structure's order.", "The listed frequencies are harmonic, at Γ and transverse, with each degenerate set given once. Stability away from Γ wasn't calculated.", "The static permittivity is for a cell that keeps its shape, so it leaves out any part from a piezoelectric strain."], "values": {"static_permittivity": 84.6, "electronic_permittivity": 5.83, "ionic_permittivity": 78.8, "refractive_index": 2.41, "principal_refractive_indices": [2.391, 2.402, 2.451], "birefringence": 0.06, "reflectance_below_the_gap": 0.172, "electronic_polarisability_Å3_per_formula_unit": 29.1, "static_permittivity_tensor": [[138, 0, 0], [0, 70.6, 0], [0, 0, 45.1]], "electronic_permittivity_tensor": [[5.72, 0, 0], [0, 6.01, 0], [0, 0, 5.77]], "born_charges_e": [{"site": "Pb", "mean": 3.54, "tensor": [[3.09, 0, 0], [0, 3.88, 0.01], [0, -0.17, 3.66]]}, {"site": "Bi", "mean": 4.57, "tensor": [[4.32, -0.72, -0.64], [-0.31, 4.58, -0.3], [-0.02, -0.41, 4.81]]}, {"site": "Nb", "mean": 7.32, "tensor": [[7.19, 0.33, -0.86], [0.34, 7.85, 0.24], [-0.27, -0.15, 6.9]]}, {"site": "O1", "mean": -3.26, "tensor": [[-4.5, 0, 0], [0, -2.55, 0.05], [0, 0.18, -2.73]]}, {"site": "O2", "mean": -3.1, "tensor": [[-1.82, 0.53, 0.38], [0.49, -3.91, -1.84], [0.26, -1.76, -3.57]]}, {"site": "O3", "mean": -3.11, "tensor": [[-1.71, 0.33, 0.1], [0.17, -4.22, -2.19], [-0.14, -2.12, -3.41]]}, {"site": "O4", "mean": -3.01, "tensor": [[-4.74, -1.02, 1.25], [-0.96, -1.98, -0.16], [0.59, -0.31, -2.3]]}, {"site": "O5", "mean": -2.81, "tensor": [[-2.53, 0.45, -0.4], [0.79, -2.99, 0.14], [-0.29, -0.18, -2.9]]}], "infrared_active_frequencies_cm-1": [39, 42, 46, 59, 69, 72, 75, 82, 87, 93, 94, 106, 113, 120, 121, 139, 139, 143, 152, 153, 165, 204, 210, 214, 227, 228, 229, 233, 243, 252, 257, 265, 276, 285, 291, 306, 309, 317, 333, 346, 349, 356, 372, 381, 400, 417, 424, 424, 466, 469, 507, 552, 575, 601, 607, 631, 648, 651, 727, 787, 883], "permittivity_that_each_adds": [0.33, 34.4, 2.25, 1.29, 0.28, 0.03, 11.7, 0.17, 0.12, 0.17, 0.0, 1.44, 3.63, 0.39, 1.21, 0.08, 0.04, 0.25, 0.95, 0.19, 0.07, 0.0, 2.09, 3.77, 2.31, 2.1, 0.75, 1.11, 0.01, 0.69, 2.94, 0.08, 0.16, 0.0, 0.02, 0.01, 0.04, 0.08, 1.05, 0.09, 0.04, 0.01, 0.01, 0.0, 0.0, 0.03, 0.0, 0.02, 0.15, 0.65, 0.02, 0.83, 0.02, 0.56, 0.0, 0.03, 0.01, 0.0, 0.13, 0.0, 0.0], "other_optical_frequencies_cm-1": [44, 70, 86, 100, 107, 148, 200, 236, 251, 261, 298, 309, 348, 381, 426, 431, 539, 553, 640, 881], "highest_polar_longitudinal_frequency_cm-1": 883}, "measured": ["Measured: static permittivity 170 (orthorhombic, ceramic, 298 K, approximate)."], "structure": {"cell": {"a": 24.987, "b": 5.599, "c": 5.64}, "sites": [["Pb", "4a", 0, 0.2457, 0], ["Bi", "8b", 0.2001, 0.2788, 0.062], ["Nb", "8b", 0.0848, 0.2496, 0.4782], ["O", "4a", 0, 0.2095, 0.4309], ["O", "8b", 0.071, 0.4879, 0.7079], ["O", "8b", 0.0858, 0.0204, 0.1792], ["O", "8b", 0.158, 0.3081, 0.4372], ["O", "8b", 0.2498, 0.0199, 0.2608]], "relaxed_in": "r²SCAN", "starting_structure": "a calculated one from the Materials Project"}, "ground_state": {"method": "r²SCAN", "program": "dft", "energy_above_hull_meV_per_atom": 0, "magnetic_order": "none"}, "notes_on_the_results": {"notes": ["Of the 78.8 that the ions add to the mean permittivity, 34.4 comes from the vibration at 42 cm⁻¹ (kinetic energy 58% Bi, 21% O and 14% Pb) and 11.7 from that at 75 cm⁻¹ (39% Pb, 29% O, 20% Nb and 12% Bi). The lowest vibration that adds 0.1 or more is at 39 cm⁻¹ (49% Bi and 36% Pb), and adds 0.33. The polar vibrations' mean frequency, weighted by what each adds and taken over inverse squares, is 57 cm⁻¹.", "The lowest optical vibration's kinetic energy is 49% Bi and 36% Pb, and the highest one's 98% O.", "The remaining notes are on the crystal's structure and ground state.", "Without spin–orbit coupling, a wide gap in r²SCAN of an oxide of Bi is typically within about 10% of the measured edge of absorption."]}, "run_times": {"this_property": ["r²SCAN DFPT Γ-point phonons, permittivity and Born charges with their ground state (28 atoms, 36 k-points, further k-points of its own for the field's response): 9 s on one H100 GPU.", "r²SCAN DFPT Γ-point phonons with their ground state (28 atoms, 100 k-points): 3.3 min on 16 vCPUs (AMD EPYC).", "Together these used 53 vCPU-minutes and 9 s of an H100."]}}